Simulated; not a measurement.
{"formula": "HgCd(SeCN)4", "space_group": "I-4", "property": "electric field gradients and quadrupole couplings", "method": {"name": "r²SCAN", "program": "dft", "known_error": "These runs use's own PAW data, which differ from the ground state's."}, "notes": ["The gradients are for atoms at rest. Vzz is the tensor's principal value of largest size. A coupling is the size of eQVzz/h, for the isotope's tabulated quadrupole moment Q (Stone, IAEA, INDC(NDS)-0833, 2021).", "Spin–orbit coupling is left out, which can move the gradients at and beside Hg. In our tests it moved some heavy elements' by next to nothing, and Bi's in Bi₂Se₃ by over half.", "We haven't compared a gradient at Hg with measurement, so the known error doesn't cover it.", "The remaining notes are on the crystal's structure and ground state.", "The gap in r²SCAN is typically 20 to 30% too narrow, by our tests."], "values": {"sites": {"Hg": {"Vzz_1e21_V_per_m2": 5.97, "asymmetry": 0.0, "Vzz_axis": "along c", "isotope": "201Hg", "quadrupole_coupling_size_MHz": 55.8, "highest_NQR_line_MHz": 27.9}, "Cd": {"Vzz_1e21_V_per_m2": 2.18, "asymmetry": 0.0}, "C": {"Vzz_1e21_V_per_m2": -3.85, "asymmetry": 0.02}, "N": {"Vzz_1e21_V_per_m2": -3.59, "asymmetry": 0.47, "isotope": "14N", "quadrupole_coupling_size_MHz": 1.77, "highest_NQR_line_MHz": 1.54}, "Se": {"Vzz_1e21_V_per_m2": 53.3, "asymmetry": 0.63}}}, "structure": {"cell": {"a": 11.777, "c": 4.634}, "sites": [["Hg", "2a", 0, 0, 0], ["Cd", "2c", 0, 0.5, 0.25], ["C", "8g", 0.0777, 0.272, 0.872], ["N", "8g", 0.0488, 0.354, 0.9908], ["Se", "8g", 0.1239, 0.1476, 0.6812]], "relaxed_in": "r²SCAN", "starting_structure": "a calculated one from the Materials Project"}, "ground_state": {"method": "r²SCAN", "program": "dft", "energy_above_hull_meV_per_atom": 392, "magnetic_order": "none"}, "run_times": {"this_property": ["r²SCAN single point with electric field gradients (14 atoms, 160 k-points): 51 s on 4 vCPUs (Intel Xeon)."]}}